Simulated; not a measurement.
{"material": "amorphous SiO₂/largely crystalline HfO₂ with an oxide layer of 50% Mg and 50% Tm, at 3.6×10¹⁴ cations/cm²", "family": "thinner and thicker dipole layers between amorphous silica and largely crystalline hafnia", "design": {"dopant": "Mg", "codopant": "Tm", "share": 50, "cations": 4}, "added_cations_1e14_per_cm2": {"Mg": 1.81, "Tm": 1.81}, "method": "Learned potentials made this structure. NEP89 quenched the two films, and PET-MAD relaxed them, and then, with every mass set to 25 u, melted the middle of the stack at 5000 K, held it at 3200 K for 4.5 ps, cooled it to 1400 K in 9 ps and then to 100 K, and relaxed it. r²SCAN in our DFT code at 500 eV (PAW, Γ point, dipole correction) then relaxed it for up to 12 steps, towards 0.12 eV/Å. Atoms tagged 0 stayed where the potentials put them, and those tagged 2 moved as one body. The undoped stacks' and crystalline oxides' values were calculated beforehand in our DFT code, with the same PAW files. A threshold shift is the vacuum step of a blank, which is the same stack with a layer of HfO₂, less this stack's. The learned potential is poor for open 4f shells, so it melted Lu in place of Tm, and only the DFT relaxation tells the two apart. There Tm is trivalent, with its 4f electrons held in the core, so their levels are left out of the gap. The blank's layer has as many cations as this one. What HSE06 adds to the blank is taken from a blank with eight. No cell was tested for whether bonds still join the silica to the hafnia.", "check_against_measurements": "At this dose the method failed its check. With La, Al and Y, mean shifts from the blank were 0.165 V off, where predicting no shift gives 0.166, though the three came out in the measured order. From the stack with no layer, which wasn't the check's zero, they were 0.05 V off. The measured values were interpolated or scaled from other doses, and the other elements and quantities are unchecked at this one. Measured with Mg alone, in other stacks: −0.2 V (Ritzenthaler et al., ICICDT 2015) and −0.5 V (Sato et al., VLSI Symposium 2008), both at unknown doses. No measured shift was compared for Tm.", "limits": "There is no silicon channel, gate metal or fixed charge, and the layer was put at the interface by hand. The potentials have no explicit long-range electrostatics. PET-MAD's energies favour large dipoles more than r²SCAN's do, so it probably exaggerates differences between layers. The slab's free faces can set its gap. The melt's height is fixed by an assumed volume for each oxide, which the added thickness mostly repeats.", "note": "This is one small glass. Its step scatters from glass to glass by 0.6 to 1.2 V, depending on the layer, so only the mean of many is a prediction. A state's shares are as our DFT code divides it among the atoms, and another division would give other shares.", "caution": "Some of these results are doubtful; see the notes after them.", "zero_of_the_shifts": "The blank only adds HfO₂ to HfO₂, which should shift nothing, yet its vacuum step lies 0.21 ± 0.05 V from that of the stack with no layer, for an unknown cause. So the zero of these shifts is unsure by about that much, and those from the blank were mostly more negative than the measured ones.", "threshold_shift_of_all_cells_V": {"mean": -0.26, "standard_error": 0.084, "cells": 127, "mean_from_the_stack_with_no_layer": -0.047}, "r2SCAN": {"vacuum_step_hafnia_less_silica_eV": -0.382, "slab_gap_eV": 4.357, "highest_filled_state_shares": {"O": 0.96, "Si": 0.0, "Hf": 0.04, "Mg": 0.0, "Tm": 0.0}, "lowest_empty_state_shares": {"O": 0.49, "Si": 0.03, "Hf": 0.47, "Mg": 0.0, "Tm": 0.01}, "threshold_shift_V": -0.278, "largest_force_left_eV_per_angstrom": 0.188, "dopants": {"Mg": {"effective_coordination_number": 3.91, "oxygen_bond_angstrom": 1.998, "share_of_its_oxygens_on_Si": 0.75, "share_of_its_oxygens_on_Hf": 0.5}, "Tm": {"effective_coordination_number": 4.2, "oxygen_bond_angstrom": 2.156, "share_of_its_oxygens_on_Si": 0.56, "share_of_its_oxygens_on_Hf": 0.56}}, "Si_O_Si_bridges": 41, "oxygens_on_one_Si": 14, "O_O_bonds": 0}, "structure_from_the_learned_potentials": {"cell_angstrom": [10.5, 10.5, 28.0], "elements": "O O Si O O Si O O O O Si Si O Si O O Si Si Si O Si O O O Si Si O O O O Si Si O O O O Si O O O O O Si O Si Si O Si O O O O Si O O O O O O O O Si O Si Si Si O O Si O O O O O Hf O O O O O O Hf Hf Hf Hf O Hf Hf O O O O O O O Hf O Hf O O O O O O Hf O Hf Hf O O Hf O Hf O O O O O Hf Hf Hf O O Hf O O O Hf O O O Hf Hf O O Hf O O O O Hf Hf O O O O Mg Tm O Tm O O Mg", "tags": "100111001101111001110010100101000110100000010100001100010110011111110101211221212111122111112222212112211222112221221111111122221112212212112222111111111", "positions_angstrom": [[9.41, 6.801, 11.743], [4.109, 6.675, 7.598], [1.584, 4.051, 8.121], [8.866, 9.426, 12.218], [7.107, 5.578, 11.309], [1.902, 3.313, 10.941], [2.352, 7.379, 5.844], [8.678, 5.124, 7.738], [2.867, 2.2, 10.234], [8.767, 3.511, 9.818], [1.629, 8.667, 6.565], [8.404, 5.646, 12.324], [0.547, 8.414, 13.111], [1.83, 8.736, 9.766], [6.586, 0.565, 12.161], [1.655, 8.47, 8.191], [7.398, 9.168, 8.654], [1.56, 5.967, 16.254], [8.011, 0.068, 11.464], [1.448, 3.573, 18.263], [3.836, 0.393, 6.423], [2.869, 3.189, 7.653], [0.066, 5.441, 16.435], [0.127, 3.354, 7.957], [4.876, 8.932, 16.056], [7.943, 5.652, 6.374], [7.91, 9.407, 5.554], [0.396, 8.624, 10.525], [6.96, 10.434, 7.734], [2.339, 3.732, 12.445], [5.672, 6.67, 8.017], [6.789, 10.482, 6.113], [5.194, 10.15, 5.873], [2.466, 10.211, 9.985], [5.283, 8.156, 11.83], [5.534, 3.272, 6.779], [10.041, 8.301, 11.894], [0.074, 8.82, 6.077], [6.182, 8.06, 8.713], [6.534, 6.389, 6.686], [7.602, 4.289, 5.502], [2.514, 9.981, 6.171], [3.943, 3.288, 6.423], [2.964, 7.691, 10.276], [9.007, 8.393, 6.28], [3.97, 7.26, 11.452], [3.984, 0.674, 8.028], [2.973, 6.073, 6.592], [8.116, 2.613, 7.404], [3.692, 1.853, 5.669], [0.447, 2.606, 11.126], [1.752, 4.402, 9.73], [9.042, 3.619, 8.252], [3.614, 4.779, 5.769], [7.008, 1.477, 5.468], [4.546, 5.705, 11.17], [8.846, 6.849, 5.727], [4.584, 1.877, 12.879], [9.095, 4.146, 12.286], [8.65, 8.45, 7.878], [5.913, 5.393, 8.986], [3.521, 0.865, 9.584], [8.737, 1.503, 11.44], [9.386, 2.959, 11.208], [5.488, 1.791, 11.578], [5.848, 4.916, 10.555], [7.751, 6.085, 13.708], [5.836, 3.282, 10.919], [7.038, 2.917, 6.238], [7.734, 9.85, 10.05], [1.665, 5.462, 7.343], [3.246, 7.134, 12.868], [0.474, 5.972, 22.525], [8.244, 7.629, 17.119], [6.765, 4.053, 18.646], [8.114, 7.713, 20.516], [5.394, 0.718, 20.711], [3.56, 2.234, 15.654], [8.159, 2.461, 22.471], [5.239, 4.203, 17.275], [0.469, 2.472, 22.53], [3.728, 0.76, 17.822], [3.376, 7.753, 18.21], [10.065, 7.794, 17.729], [8.078, 2.48, 16.215], [0.467, 9.475, 22.532], [6.867, 4.212, 22.098], [6.962, 7.731, 18.556], [6.659, 9.663, 18.818], [4.183, 2.443, 18.85], [6.722, 2.842, 14.878], [3.906, 5.989, 18.923], [8.114, 4.21, 20.513], [8.159, 9.458, 22.477], [5.394, 4.218, 20.708], [1.616, 7.723, 22.102], [0.144, 0.72, 20.714], [0.248, 0.631, 16.36], [2.864, 7.729, 20.516], [9.3, 2.396, 18.88], [1.026, 0.442, 14.595], [8.114, 0.71, 20.518], [5.394, 7.721, 20.71], [0.362, 8.982, 16.214], [10.126, 4.138, 17.972], [0.142, 7.722, 20.716], [4.278, 2.468, 20.997], [6.865, 7.713, 22.101], [9.753, 5.99, 18.886], [5.019, 10.476, 16.476], [1.614, 0.722, 22.106], [8.164, 5.957, 22.471], [9.53, 2.467, 21.0], [2.824, 4.975, 16.435], [5.718, 2.466, 22.525], [2.91, 9.474, 22.476], [5.296, 7.834, 17.256], [6.853, 2.027, 17.829], [3.261, 4.182, 18.289], [1.78, 8.825, 14.542], [4.982, 3.585, 15.4], [3.222, 9.994, 13.674], [3.256, 8.591, 16.199], [8.019, 0.484, 18.498], [2.865, 4.221, 20.512], [2.915, 5.973, 22.466], [2.912, 2.476, 22.474], [9.532, 5.967, 20.999], [8.104, 4.258, 17.222], [1.749, 6.679, 14.836], [1.606, 7.03, 17.583], [9.528, 9.47, 21.003], [6.863, 0.713, 22.103], [4.621, 5.075, 14.187], [5.721, 5.966, 22.522], [4.282, 5.969, 20.994], [9.543, 9.443, 18.811], [0.144, 4.217, 20.714], [10.102, 2.63, 16.202], [3.87, 9.547, 18.878], [1.619, 4.22, 22.1], [4.277, 9.47, 21.001], [5.717, 9.466, 22.529], [2.865, 0.727, 20.519], [6.541, 5.904, 19.072], [5.555, 8.573, 14.638], [2.75, 5.415, 13.524], [5.791, 6.736, 13.553], [8.662, 0.511, 16.551], [2.718, 1.561, 13.84], [4.92, 0.809, 10.404], [1.853, 0.678, 17.472], [5.053, 9.768, 13.016]]}, "structure_after_r2SCAN": {"cell_angstrom": [10.5, 10.5, 28.0], "elements": "O O Si O O Si O O O O Si Si O Si O O Si Si Si O Si O O O Si Si O O O O Si Si O O O O Si O O O O O Si O Si Si O Si O O O O Si O O O O O O O O Si O Si Si Si O O Si O O O O O Hf O O O O O O Hf Hf Hf Hf O Hf Hf O O O O O O O Hf O Hf O O O O O O Hf O Hf Hf O O Hf O Hf O O O O O Hf Hf Hf O O Hf O O O Hf O O O Hf Hf O O Hf O O O O Hf Hf O O O O Mg Tm O Tm O O Mg", "tags": "100111001101111001110010100101000110100000010100001100010110011111110101211221212111122111112222212112211222112221221111111122221112212212112222111111111", "positions_angstrom": [[9.397, 6.73, 11.496], [4.109, 6.675, 7.598], [1.584, 4.051, 8.121], [8.921, 9.33, 12.199], [7.086, 5.462, 11.387], [1.95, 3.25, 10.889], [2.352, 7.379, 5.844], [8.678, 5.124, 7.738], [2.926, 2.174, 10.163], [8.765, 3.426, 9.807], [1.629, 8.667, 6.565], [8.535, 5.562, 12.236], [0.647, 8.148, 12.923], [1.842, 8.704, 9.764], [6.642, 0.484, 12.121], [1.655, 8.47, 8.191], [7.398, 9.168, 8.654], [1.69, 5.471, 15.938], [8.09, 0.004, 11.466], [1.738, 2.992, 17.827], [3.836, 0.393, 6.423], [2.869, 3.189, 7.653], [0.274, 4.788, 16.116], [0.127, 3.354, 7.957], [5.068, 8.526, 15.856], [7.943, 5.652, 6.374], [7.91, 9.407, 5.554], [0.368, 8.634, 10.422], [6.96, 10.434, 7.734], [2.407, 3.589, 12.385], [5.672, 6.67, 8.017], [6.789, 10.482, 6.113], [5.194, 10.15, 5.873], [2.492, 10.169, 9.994], [5.378, 7.983, 11.681], [5.534, 3.272, 6.779], [10.069, 8.195, 11.783], [0.074, 8.82, 6.077], [6.182, 8.06, 8.713], [6.534, 6.389, 6.686], [7.602, 4.289, 5.502], [2.514, 9.981, 6.171], [3.943, 3.288, 6.423], [2.936, 7.637, 10.321], [9.007, 8.393, 6.28], [4.005, 7.163, 11.429], [3.984, 0.674, 8.028], [2.973, 6.073, 6.592], [8.116, 2.613, 7.404], [3.692, 1.853, 5.669], [0.511, 2.501, 11.01], [1.774, 4.384, 9.725], [9.042, 3.619, 8.252], [3.614, 4.779, 5.769], [7.008, 1.477, 5.468], [4.52, 5.583, 11.138], [8.846, 6.849, 5.727], [4.717, 1.954, 12.899], [9.23, 4.083, 12.208], [8.65, 8.45, 7.878], [5.913, 5.393, 8.986], [3.549, 0.809, 9.585], [8.822, 1.432, 11.482], [9.464, 2.872, 11.161], [5.56, 1.732, 11.561], [5.853, 4.838, 10.532], [8.015, 6.019, 13.655], [5.885, 3.195, 10.823], [7.038, 2.917, 6.238], [7.795, 9.84, 10.033], [1.665, 5.462, 7.343], [3.362, 7.034, 12.895], [0.789, 5.332, 22.165], [8.467, 7.032, 16.821], [6.869, 3.431, 18.254], [8.429, 7.074, 20.156], [5.708, 0.078, 20.352], [3.664, 1.997, 15.421], [8.473, 1.822, 22.111], [5.523, 3.631, 16.758], [0.783, 1.833, 22.17], [3.846, 0.141, 17.851], [3.602, 7.067, 17.853], [10.279, 7.237, 17.425], [8.329, 1.894, 15.897], [0.782, 8.835, 22.172], [7.181, 3.573, 21.738], [7.165, 7.103, 18.23], [6.902, 9.028, 18.549], [4.544, 1.925, 18.514], [7.044, 2.308, 14.495], [4.176, 5.32, 18.537], [8.429, 3.571, 20.153], [8.473, 8.819, 22.117], [5.708, 3.578, 20.348], [1.931, 7.084, 21.743], [0.458, 0.08, 20.354], [0.421, 0.03, 16.212], [3.179, 7.09, 20.156], [9.672, 1.684, 18.508], [1.237, -0.047, 14.459], [8.429, 0.07, 20.158], [5.708, 7.081, 20.35], [0.589, 8.436, 15.948], [10.369, 3.524, 17.689], [0.456, 7.083, 20.356], [4.593, 1.829, 20.637], [7.179, 7.074, 21.741], [10.039, 5.388, 18.551], [5.092, 10.041, 16.386], [1.929, 0.083, 21.746], [8.478, 5.318, 22.111], [9.844, 1.828, 20.64], [3.068, 4.635, 16.032], [6.032, 1.826, 22.165], [3.224, 8.835, 22.116], [5.532, 7.298, 16.907], [7.124, 1.432, 17.549], [3.544, 3.571, 17.744], [2.04, 8.404, 14.264], [5.255, 3.058, 14.836], [3.423, 9.793, 13.42], [3.482, 8.048, 15.867], [8.22, -0.129, 18.165], [3.18, 3.581, 20.152], [3.229, 5.333, 22.106], [3.227, 1.836, 22.114], [9.846, 5.327, 20.639], [8.358, 3.618, 16.969], [1.758, 6.269, 14.563], [1.775, 6.484, 17.293], [9.842, 8.83, 20.643], [7.178, 0.073, 21.743], [4.937, 4.78, 13.917], [6.036, 5.327, 22.162], [4.596, 5.33, 20.634], [9.834, 8.896, 18.467], [0.458, 3.578, 20.354], [10.324, 2.027, 15.864], [4.113, 8.816, 18.592], [1.934, 3.581, 21.741], [4.592, 8.83, 20.641], [6.031, 8.826, 22.169], [3.179, 0.087, 20.159], [6.786, 5.278, 18.758], [5.82, 8.373, 14.438], [3.015, 5.163, 13.442], [6.023, 6.502, 13.384], [8.841, -0.095, 16.219], [2.728, 1.278, 13.711], [4.919, 0.725, 10.45], [2.037, 0.088, 17.321], [5.253, 9.539, 12.901]]}, "notes_on_the_results": {"known_limit": "Where our DFT code holds a lanthanide's 4f shell in the core, it uses pslibrary's PAW files with an added f projector. That projector was set by agreement with VASP, so a repeat in VASP isn't wholly independent. "}, "run_times": ["melt and quench of 2 cells with the learned potential PET-MAD, 64 runs (153 atoms): 1,889 to 3,567 s each on 4 vCPUs (AMD EPYC, Intel Xeon).", "r²SCAN relaxation in our DFT code, 128 runs (153 atoms): 100 to 646 s each on 16 vCPUs (AMD EPYC, Intel Xeon).", "HSE06 single point in our DFT code, 4 runs (153 atoms): 414 to 759 s each on 16 vCPUs (AMD EPYC)."]}